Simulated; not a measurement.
{"material": "amorphous C₄₂H₃₉Si₁₉ at 1.984 g/cm³", "nominal_atomic_percent": {"C": 42.0, "H": 39.0, "Si": 19.0}, "how_its_cells_were_made": "Learned potentials (NEPs) cooled 6 melts of about 138 atoms (starting temperature 3500 to 4000 K) at 7.7 to 8.8 K/ps, at the stated density. Of several coolings of each, the amorphous one of lowest energy was annealed by the learned potential PET-MAD. The amorphous ones were 6 from the NEP fitted to PBEsol. VASP, in r²SCAN+rVV10 without spin, then relaxed each glass's atoms at 0 K. Springs hindered gas molecules from forming while it was hot. The density is an input. So fast a quench leaves far more dangling bonds than a real film has, and the composition may really crystallise or unmix.", "remarks": ["Some of these results are doubtful; see the notes after them."], "cell": "Number 4 of 6. One cell's values scatter about the glass's.", "atoms_in_the_cell": {"C": 58, "H": 54, "Si": 26}, "structure": {"method": "A learned potential's quench, last relaxed in r²SCAN+rVV10 by our DFT code.", "cubic_cell_side_angstrom": 10.743, "positions_angstrom": {"C": [[0.21, 4.3, 2.49], [9.16, 1.52, 6.41], [4.74, 10.64, 7.19], [6.69, 5.38, 5.63], [9.08, 9.95, 3.35], [4.12, 3.78, 4.69], [8.49, 7.46, 7.52], [0.66, 2.66, 6.82], [6.68, 5.05, 1.95], [9.91, 2.78, 6.85], [2.27, 1.56, 0.88], [8.73, 6.84, 8.87], [1.3, 2.22, 0.2], [6.3, 10.06, 10.69], [9.32, 6.71, 2.18], [0.52, 1.46, 4.56], [6.2, 2.2, 6.51], [1.12, 8.35, 2.96], [0.59, 5.18, 3.72], [1.39, 6.21, 7.54], [7.87, 5.82, 4.72], [3.72, 10.4, 9.97], [9.87, 1.82, 4.04], [6.58, 2.09, 10.1], [9.28, 7.97, 1.2], [1.22, 2.54, 5.42], [9.35, 9.76, 9.82], [4.24, 7.8, 9.65], [5.51, 7.8, 10.5], [5.15, 9.92, 8.48], [8.73, 10.57, 8.88], [3.93, 9.16, 9.06], [8.59, 2.15, 1.53], [7.38, 8.75, 5.5], [0.89, 6.54, 0.45], [6.63, 8.77, 10.0], [9.49, 4.49, 10.57], [0.38, 0.11, 5.26], [7.73, 2.62, 9.24], [5.55, 1.46, 9.49], [4.14, 8.54, 4.79], [6.53, 9.37, 8.52], [8.65, 1.53, 4.96], [10.28, 7.81, 5.07], [0.08, 1.67, 10.24], [6.64, 8.04, 2.69], [7.01, 10.46, 1.03], [4.44, 4.26, 7.36], [7.5, 10.52, 8.26], [3.58, 2.95, 7.35], [5.35, 1.98, 2.25], [5.2, 0.07, 9.86], [3.86, 6.97, 2.32], [6.07, 10.67, 4.04], [3.85, 9.77, 2.13], [3.75, 0.82, 4.88], [1.25, 9.58, 0.22], [9.89, 0.1, 6.23]], "H": [[1.67, 5.14, 3.89], [3.12, 9.04, 8.34], [1.09, 3.54, 7.31], [4.73, 2.7, 1.71], [3.0, 2.24, 1.3], [8.62, 5.01, 4.64], [0.74, 6.64, 10.11], [9.59, 3.62, 6.22], [1.39, 3.31, 0.15], [7.2, 4.09, 2.06], [9.63, 3.08, 7.87], [5.77, 2.53, 3.1], [1.27, 10.68, 5.84], [2.28, 9.44, 6.48], [7.83, 2.23, 4.75], [4.3, 6.25, 3.01], [6.98, 0.26, 3.54], [0.96, 1.79, 7.42], [0.11, 4.86, 4.65], [9.73, 6.42, 8.96], [10.15, 10.29, 7.13], [0.31, 7.64, 5.82], [3.27, 6.44, 1.58], [3.83, 5.16, 7.19], [9.04, 8.42, 7.49], [5.67, 4.91, 2.31], [6.62, 5.27, 0.88], [5.87, 6.76, 10.55], [4.96, 4.4, 8.32], [5.89, 6.12, 5.51], [1.35, 7.26, 7.84], [3.19, 0.38, 9.32], [8.48, 4.88, 10.47], [1.4, 9.25, 9.93], [5.67, 7.28, 7.13], [9.32, 0.71, 8.63], [7.01, 5.51, 6.67], [7.65, 3.67, 8.95], [1.9, 5.63, 8.31], [0.38, 5.84, 7.4], [1.17, 1.34, 3.68], [0.27, 1.65, 9.15], [4.04, 7.61, 5.37], [4.35, 7.1, 8.82], [4.28, 3.66, 3.63], [1.9, 6.15, 0.6], [2.75, 2.97, 8.06], [8.03, 6.01, 9.04], [1.94, 6.12, 6.6], [1.07, 3.71, 2.15], [9.99, 4.72, 9.63], [3.37, 7.45, 10.23], [3.66, 4.77, 4.84], [1.03, 3.48, 4.92]], "Si": [[9.21, 2.66, 10.52], [8.04, 9.15, 2.05], [3.09, 2.45, 5.52], [2.76, 10.46, 0.79], [8.51, 8.19, 10.21], [4.85, 1.69, 7.77], [8.63, 7.3, 5.66], [4.56, 0.48, 3.14], [5.59, 3.88, 5.9], [6.01, 8.84, 4.27], [10.31, 5.45, 1.16], [3.03, 8.42, 3.18], [5.53, 0.73, 5.62], [3.56, 9.97, 5.91], [0.5, 8.22, 1.17], [10.72, 9.37, 4.1], [7.57, 6.38, 2.91], [8.42, 10.32, 5.09], [6.83, 1.55, 1.15], [10.52, 10.67, 0.12], [6.84, 8.2, 7.18], [10.73, 6.93, 3.52], [7.61, 1.52, 7.58], [9.63, 3.03, 2.76], [5.1, 8.2, 1.6], [9.62, 0.64, 2.28]]}}, "density": {"method": "It's an input.", "g_per_cm3": 1.98}, "pressure": {"method": "The static pressure at that density, in r²SCAN+rVV10 by our DFT code.", "known_error": "It was within 1.5 GPa of VASP's in 19 films. It depends on the quench, and isn't a prediction of a deposited film's stress.", "gpa": 2.0}, "thermal_conductivity": {"method": "Calculated by the harmonic theory of Allen and Feldman, in r²SCAN+rVV10 without spin, by our plane-wave PAW DFT code. That relaxed the cell's atoms again at its volume, to 0.003 eV/Å, and found its force constants by perturbation theory, at 500 eV and the k-point (¼, ¼, ¼). They were interpolated to 4×4×4 wavevectors, with the long-ranged forces of the Born charges. A mode's diffusivity sums its couplings to the others by the heat flux, and we gave that sum's delta function a Gaussian's standard deviation of 1.9 meV, which is four spacings of the lower half of the modes. The modes have Bose–Einstein statistics, and the structure is frozen at every temperature. Anharmonicity, the long free paths of sound waves, any electrons' heat and a film's interfaces are left out.", "known_error": "It failed its check, and can read far too low. For 17 films of silicon nitride, silicon and carbon at room temperature, it gave a median 0.7 of the measured value, and 0.4 to 1.0 for eight in ten. It told them apart no better than one constant does. Hydrogenated silicon came out at a third of the measured value, and a bulk diamond-like carbon at under a tenth. Three carbon films read 0.8 to 1.5 at room temperature, and 0.4 to 0.9 at 100 K.", "cautions": ["Some of these results are doubtful; see the notes after them."], "at_300_k_w_per_m_k": 0.717, "along_x_y_and_z_at_300_k_w_per_m_k": [0.768, 0.588, 0.795], "by_temperature_w_per_m_k": {"100 K": 0.309, "150 K": 0.463, "200 K": 0.575, "250 K": 0.656, "300 K": 0.717, "400 K": 0.796, "500 K": 0.843, "600 K": 0.872}, "notes_on_the_results": {"cautions": ["In this cell, halving or doubling the Gaussian changes the value at 100 K by 12%."]}}, "dielectric_response": {"method": "Perturbation theory in r²SCAN+rVV10 by our DFT code, on a shifted 2×2×2 mesh, with the ions' part from the harmonic modes at Γ. One soft mode can dominate that part in a cell.", "known_error": "These weren't checked against measurements, and defect levels in a quenched cell's gap can inflate them. In 16 cells the electronic constant was a median 7% above that of a method in VASP, and the static one 11%.", "electronic_dielectric_constant": 4.86, "static_dielectric_constant": 6.18, "mean_born_charges_e": {"C": -0.97, "H": -0.02, "Si": 2.21}}, "notes_on_the_results": {"remarks": ["The cells together hold free molecules, which a real film might lose: 1 CH4."]}, "run_times": ["r²SCAN+rVV10 relaxation, perturbation theory with a field and Allen–Feldman sums in our DFT code (138 atoms): 822 s on 16 vCPUs (AMD EPYC)."]}